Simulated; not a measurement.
{"formula": "TlFeO3", "space_group": "Pnma", "property": "refractive index and optical absorption", "method": {"name": "r²SCAN+U by independent particles, moved to HSE06's gap, without excitons, local fields, phonons or spin–orbit coupling", "program": "dft", "known_error": "We have no test on magnets, and in our tests on 54 other crystals with direct gaps over 1.2 eV, it missed the refractive index measured below the gap by 3% on average."}, "notes": ["In a magnet one shift for all transitions is crude, and those within an ion's own shell, which colour many such crystals, are missing. If p, d or f levels of Tl form a band edge, spin–orbit coupling mixes them, which can brighten a weak or forbidden transition, though not one that parity forbids, and can shrink the spread between polarisations.", "The onsets share the error of HSE06's gap. In our tests on 44 magnetic insulators of 3d metals, HSE06 missed the measured gap, mostly an edge of absorption, by 0.7 eV on average, and was usually too wide.", "The remaining notes are on the crystal's structure and ground state.", "In our tests on oxides, the gap in r²SCAN with a U missed measured ones by 0.5 eV on average, and was about as often too wide as too narrow.", "r²SCAN+U can choose the wrong magnetic order, or give one to a crystal that really has none."], "caution": "Some of these results are doubtful; see the notes after them.", "structure": {"cell": {"a": 5.479, "b": 7.826, "c": 5.338}, "sites": [["Tl", "4c", 0.0504, 0.25, 0.4832], ["Fe", "4a", 0, 0, 0], ["O", "4c", 0.4467, 0.25, 0.6125], ["O", "8d", 0.1986, 0.5608, 0.6955]], "relaxed_in": "r²SCAN+U (U = 2.5 eV on Fe)", "starting_structure": "a measured one from the Crystallography Open Database"}, "values": {"refractive_index_at_long_wavelengths": 2.54, "electronic_permittivity": 6.45, "refractive_index_at_589_nm": 2.82, "refractive_index_at_589_nm_by_polarisation": {"along a": 2.83, "along b": 2.79, "along c": 2.83}, "birefringence_at_long_wavelengths": 0.074, "birefringence_at_589_nm": 0.041, "abbe_number": null, "onset_of_direct_absorption_at_1_per_μm_eV": 2.27, "onset_above_band_gap_eV": 0.78, "onset_of_direct_absorption_at_10_per_μm_eV": 2.82, "direct_absorption_at_589_nm_per_μm": 0.4, "efficiency_of_an_ideal_solar_cell_0.5_μm_thick_by_direct_absorption_percent": 11.6}, "ground_state": {"method": "r²SCAN+U", "program": "dft", "energy_above_hull_meV_per_atom": 30, "magnetic_order": "antiferromagnetic"}, "notes_on_the_results": {"notes": ["Every transition is moved up by 0.82 eV, which makes the least direct gap 1.89 eV, as in HSE06. The band gap in HSE06 is 1.50 eV, and without phonons nothing is absorbed between the two.", "The transition across r²SCAN+U's least direct gap, at Γ, is forbidden or nearly so: its Kane energy 2|p|²/m is under 0.01 eV. The first transition at that point whose mean Kane energy is 1 eV or more lies 0.56 eV higher.", "Direct absorption that is under 1 per μm, but can still matter in a thick piece, begins at the least direct gap of 1.89 eV.", "Some polarisation reaches 1 per μm at 2.17 eV, and at 2.37 eV all of them do, a spread of 0.19 eV. By axis, it is first reached at 2.37 eV along a, 2.17 eV along b and 2.29 eV along c.", "Up to 9 eV, the mean ε₂, smoothed, has a peak of 8.6 at 4.6 eV.", "Light of 589 nm lies above the direct gap, so the index there is the real part of a complex one, which we haven't tested and which can change fast with the wavelength. The mean index rises by 0.2946 from 656 to 486 nm, for an Abbe number of 6.2, which doesn't count, since the crystal absorbs at or near those wavelengths.", "Sunlight (AM1.5G) offers 29.0 mA/cm² above the band gap of 1.50 eV, of which a film 500 nm thick on a mirror, with no reflection at its front, absorbs 10.7 by direct transitions. With only the radiative loss of a perfect absorber with that gap, a film's efficiency would be 11.6%. With so indirect a gap a real film also absorbs with a phonon's help, as silicon does, and could be far more efficient."]}, "run_times": {"this_property": ["HSE06 single point with band energies (20 atoms, 32 k-points, bands at 1 k-point, spin-polarised): 63 s on 16 vCPUs (AMD EPYC).", "r²SCAN+U single point with independent-particle optics, 2 runs (20 atoms, 180 k-points, spin-polarised): 43 s (1 k-point for the optics, 46 empty bands) and 19 min (73 empty bands) on 16 vCPUs (AMD EPYC).", "Together these used 5.5 vCPU-hours."]}}